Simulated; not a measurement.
{"formula": "ZrTe5", "space_group": "Cm", "property": "surface energy and band edges", "of": {"face": "(0 0 1)", "terminations": ["Te, with Te at 0.50 Å and Zr at 1.85 Å beneath it as cut", "Te, with Te at 0.34 Å and Te at 1.62 Å beneath it as cut"]}, "method": {"name": "r²SCAN+rVV10 on a slab", "program": "dft"}, "notes": ["The cut breaks no bond between nearest neighbours.", "The slab's two sides differ, so its energy and stress are their means, and any pair of numbers is in the order of the terminations.", "The slab is bare and stoichiometric. A learned potential (PET-OMat) chose its cut.", "The values leave out spin–orbit coupling.", "The remaining notes are on the crystal's structure and ground state.", "With spin–orbit coupling a gap in r²SCAN+rVV10 is usually too narrow, so it needn't be nearer the real one than the gap without."], "caution": "Some of these results are doubtful; see the notes after them.", "structure": {"cell": {"a": 13.897, "b": 3.998, "c": 8.904, "beta": 127.44}, "sites": [["Zr", "2a", 0, 0, 0], ["Te", "2a", 0.0572, 0, 0.7295], ["Te", "2a", 0.3664, 0, 0.681], ["Te", "2a", 0.5167, 0, 0.2618], ["Te", "2a", 0.6951, 0, 0.191], ["Te", "2a", 0.7523, 0, 0.9094]], "relaxed_in": "r²SCAN+rVV10", "starting_structure": "a calculated one from the Alexandria database", "slab": {"atoms": 18, "thickness_A": 21.2, "surface_cell": {"a": 4.0, "b": 7.23, "gamma": 106.1}}}, "values": {"mean_surface_energy_J_per_m2": null, "ionisation_energy_eV": null, "electron_affinity_eV": null}, "ground_state": {"method": "r²SCAN+rVV10", "program": "dft", "energy_above_hull_meV_per_atom": 41, "magnetic_order": "none"}, "notes_on_the_results": {"notes": ["As cut, the slab has an electric field inside, from a polar cut or from charge that passes between its sides, and it wasn't relaxed. Another termination of this face needn't have one. Such a field tilts a slab's levels, and makes its energy depend on its thickness. So its figures are unreliable, and none is given as a value.", "The remaining notes are on the crystal's structure and ground state.", "The crystal lies 41 meV per atom above another structure of this formula, one from the Materials Project in space group Cmcm.", "In r²SCAN+rVV10, a gap as narrow as this crystal's is often half the real one, or less."], "on_the_method": {"known_error": "None applies, since it gives no value."}}, "run_times": {"this_property": ["The learned potential PET-OMat, first guess at the structure, which DFT may not use (6 atoms): 11 s on 4 vCPUs (AMD EPYC).", "The learned potential PET-OMat, screening and relaxations of candidate slabs, 4 runs (at most 128 atoms): from 52 s (1 face) to 3.2 min (14 faces) on 16 vCPUs, summing to 6.6 min.", "r²SCAN+rVV10 single point, 8 runs: from 19 s (18 atoms, 32 k-points, cell with vacuum) to 2.5 min (42 atoms, 56 k-points, cell with vacuum) on 16 vCPUs (AMD EPYC), summing to 8.8 min.", "r²SCAN+rVV10 single point, 4 runs (6 atoms): from 18 s to 26 s (both of those: 192 k-points) on 4 vCPUs (AMD EPYC), summing to 91 s.", "r²SCAN+rVV10 single point with band energies, 2 runs (6 atoms, bands at 1 k-point): 11 s (81 k-points) and 13 s (108 k-points) on 4 vCPUs (AMD EPYC).", "HSE06 single point with band energies (6 atoms, 81 k-points, bands at 7 k-points): 36 s on 16 vCPUs (AMD EPYC).", "Together these used 4.4 vCPU-hours.", "These runs were for 5 cuts of its faces together."]}}